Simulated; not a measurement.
{"material": "amorphous Hf₀.₈La₀.₂O₁.₉ on In₂AsP", "family": "amorphous insulators on silicon, germanium and other cubic channels", "design": {"channel": "In2AsP", "host": "Hf", "guest": "La", "share": 0.2, "nitrogen": 0}, "what": "one cell of amorphous Hf₀.₈La₀.₂O₁.₉", "formula": "Hf24La6O57", "method": "Quenched from the melt with the learned potential PET-MAD, which also gave the vibrations, and relaxed with its cell in r²SCAN (our DFT code). The gap with vibrations is from one snapshot, so its difference from the gap at rest is noisy. A gap is at Γ. It passes over one filled level for every 20 anions, and up to as many empty ones that are spread over fewer than ten atoms. The optical permittivity is from r²SCAN in VASP.", "check_against_measurements": {"summary": "This method failed its check, against internal photoemission from one group on 12 channels and photoemission from seven groups on silicon. Between channels, a change in the insulator's conduction edge over the channel's valence edge was 0.68 eV off (root mean square), where 0.5 was allowed and predicting no change gives 0.70. A change of insulator was 0.69 eV off for electrons, against 0.64, and 0.87 for holes, against 0.92. Without silica, both were about twice as far off as predicting no change. Against internal photoemission, the conduction edges of insulators other than silica lay 0.5 eV too low on silicon, on average, and 0.5 eV too high on germanium. Barriers for holes were 0.7 eV too high on average, and Al₂O₃'s and HfO₂'s on silicon 0.9 to 2.3 eV too high. Nine of the alloy channels weren't compared, SiGe among them. The channel's gap, which the barrier for electrons subtracts, is unchecked, as are the density, the permittivity and the bonds.", "properties": {}}, "caveats": ["By our own rule, a cell is partly crystallised if its cations' strongest Bragg peak is over half a perfect crystal's. Glassy ones have 0.15 to 0.4 of it, and some lie between.", "The hybrid's gaps of these glasses can miss those of real films by about 2 eV either way. Silica's is 9.9 eV against a measured 8.9 (Afanas'ev and Stesmans, 2000)."], "quench_ps": 14.1, "partly_crystallised": false, "density_g_cm3": 8.312, "optical_permittivity_zz": 4.049, "gap_ev": {"r2scan": 4.568, "hse06": 5.662, "dielectric_dependent_pbe0": 6.392, "dielectric_dependent_pbe0_with_vibrations": 6.249}, "cations": {"Hf": {"anions_around": 6.25, "median_bond_angstrom": 2.097}, "La": {"anions_around": 7.167, "median_bond_angstrom": 2.507}}, "largest_force_left_ev_angstrom": 0.033, "structure_from_learned_potential": {"lattice_angstrom": [[10.631, 0.0, 0.0], [0.0, 10.631, 0.0], [0.0, 0.0, 10.631]], "sites_fractional": [["O", 0.7078, 0.75, 0.96], ["O", 0.8621, 0.6508, 0.7418], ["Hf", 0.2124, 0.6171, 0.675], ["Hf", 0.0871, 0.2665, 0.5545], ["O", 0.6738, 0.2651, 0.3178], ["La", 0.254, 0.9266, 0.4923], ["Hf", 0.7029, 0.2728, 0.7108], ["O", 0.9586, 0.1503, 0.218], ["O", 0.3973, 0.2115, 0.8757], ["O", 0.0016, 0.3705, 0.0819], ["O", 0.5643, 0.5142, 0.0134], ["O", 0.6057, 0.8123, 0.5024], ["O", 0.7165, 0.7703, 0.2594], ["O", 0.5974, 0.1134, 0.7504], ["O", 0.5131, 0.8839, 0.7674], ["Hf", 0.5065, 0.4934, 0.6495], ["O", 0.5815, 0.3322, 0.5531], ["O", 0.5087, 0.7907, 0.1412], ["Hf", 0.9395, 0.4716, 0.7276], ["La", 0.027, 0.9231, 0.1796], ["La", 0.9254, 0.1973, 0.9512], ["Hf", 0.2194, 0.2142, 0.798], ["O", 0.3922, 0.5821, 0.3152], ["La", 0.1293, 0.5484, 0.0305], ["O", 0.1415, 0.7167, 0.5183], ["O", 0.844, 0.6198, 0.477], ["O", 0.862, 0.9251, 0.0193], ["O", 0.7304, 0.0324, 0.2183], ["Hf", 0.6134, 0.1743, 0.1412], ["Hf", 0.3903, 0.9396, 0.1918], ["O", 0.914, 0.9761, 0.4474], ["Hf", 0.8977, 0.7728, 0.8997], ["O", 0.5622, 0.3751, 0.7906], ["O", 0.3747, 0.5399, 0.7923], ["Hf", 0.4163, 0.3948, 0.9273], ["Hf", 0.5947, 0.9676, 0.6163], ["Hf", 0.018, 0.6209, 0.401], ["O", 0.0187, 0.7378, 0.2659], ["Hf", 0.4587, 0.0356, 0.8674], ["O", 0.4189, 0.3411, 0.3443], ["O", 0.2221, 0.9694, 0.269], ["O", 0.0066, 0.8852, 0.7685], ["O", 0.2631, 0.2842, 0.6209], ["La", 0.4881, 0.7076, 0.9116], ["Hf", 0.2786, 0.4487, 0.4051], ["O", 0.0428, 0.3006, 0.7432], ["O", 0.3435, 0.537, 0.5574], ["O", 0.4412, 0.0494, 0.5266], ["O", 0.0857, 0.8025, 0.9901], ["O", 0.1338, 0.5027, 0.2906], ["Hf", 0.7302, 0.6993, 0.6077], ["O", 0.7441, 0.2643, 0.0528], ["Hf", 0.6935, 0.8716, 0.1088], ["Hf", 0.8234, 0.1125, 0.3623], ["O", 0.075, 0.4757, 0.5551], ["O", 0.261, 0.7759, 0.7543], ["O", 0.296, 0.0307, 0.759], ["O", 0.9208, 0.2638, 0.4351], ["O", 0.8211, 0.3757, 0.8411], ["O", 0.6384, 0.5258, 0.2629], ["O", 0.1137, 0.0908, 0.9118], ["Hf", 0.9239, 0.9959, 0.6395], ["O", 0.8471, 0.1392, 0.7284], ["O", 0.6844, 0.1037, 0.5038], ["O", 0.1675, 0.2841, 0.3794], ["O", 0.0917, 0.5621, 0.8031], ["Hf", 0.1794, 0.912, 0.8641], ["Hf", 0.5539, 0.7137, 0.3417], ["Hf", 0.0158, 0.327, 0.2659], ["O", 0.4091, 0.8402, 0.3547], ["O", 0.6089, 0.573, 0.4938], ["O", 0.0937, 0.0796, 0.5927], ["O", 0.3345, 0.9272, 0.9938], ["O", 0.4751, 0.2985, 0.0954], ["O", 0.2269, 0.3629, 0.9161], ["O", 0.7685, 0.8815, 0.6667], ["Hf", 0.5166, 0.1938, 0.4298], ["Hf", 0.4744, 0.4673, 0.1884], ["O", 0.5669, 0.0192, 0.0329], ["Hf", 0.7388, 0.4435, 0.4185], ["O", 0.8853, 0.4656, 0.2963], ["La", 0.7742, 0.4918, 0.0686], ["O", 0.4778, 0.091, 0.2676], ["O", 0.342, 0.5263, 0.0649], ["O", 0.9235, 0.6173, 0.9952], ["O", 0.802, 0.4076, 0.602], ["O", 0.601, 0.6333, 0.7278]]}, "structure_after_r2scan": {"lattice_angstrom": [[10.91, -0.024, -0.063], [-0.024, 10.584, 0.016], [-0.063, 0.016, 10.431]], "sites_fractional": [["O", 0.7134, 0.7485, 0.9613], ["O", 0.8613, 0.6458, 0.7445], ["Hf", 0.209, 0.6095, 0.6716], ["Hf", 0.0909, 0.2644, 0.5547], ["O", 0.6724, 0.2691, 0.3158], ["La", 0.2674, 0.9247, 0.5196], ["Hf", 0.7008, 0.2725, 0.7103], ["O", 0.9548, 0.1491, 0.2143], ["O", 0.3916, 0.208, 0.8797], ["O", 0.0035, 0.3664, 0.0763], ["O", 0.5627, 0.5181, 0.0083], ["O", 0.6147, 0.8176, 0.5031], ["O", 0.7174, 0.7776, 0.2637], ["O", 0.5974, 0.1143, 0.7582], ["O", 0.5058, 0.8846, 0.7574], ["Hf", 0.5046, 0.496, 0.6467], ["O", 0.579, 0.3377, 0.5514], ["O", 0.5141, 0.794, 0.1444], ["Hf", 0.9397, 0.4675, 0.7239], ["La", 0.0365, 0.9303, 0.1837], ["La", 0.9222, 0.189, 0.9547], ["Hf", 0.2141, 0.2111, 0.8072], ["O", 0.3975, 0.5879, 0.3107], ["La", 0.1318, 0.5461, 0.0307], ["O", 0.1428, 0.7052, 0.5111], ["O", 0.8407, 0.6194, 0.478], ["O", 0.8664, 0.9258, 0.0227], ["O", 0.7285, 0.0376, 0.2168], ["Hf", 0.6132, 0.1736, 0.1354], ["Hf", 0.3908, 0.9384, 0.1988], ["O", 0.8988, 0.9756, 0.4506], ["Hf", 0.8993, 0.771, 0.9028], ["O", 0.5583, 0.3747, 0.7883], ["O", 0.375, 0.5437, 0.7898], ["Hf", 0.4149, 0.3942, 0.9238], ["Hf", 0.6037, 0.9712, 0.6185], ["Hf", 0.0104, 0.6195, 0.3972], ["O", 0.0016, 0.7462, 0.2709], ["Hf", 0.4548, 0.0342, 0.8638], ["O", 0.4166, 0.3441, 0.3404], ["O", 0.2283, 0.9663, 0.2752], ["O", 0.0074, 0.8817, 0.7706], ["O", 0.2586, 0.2756, 0.6297], ["La", 0.4914, 0.709, 0.9141], ["Hf", 0.2805, 0.4588, 0.389], ["O", 0.0405, 0.2944, 0.7476], ["O", 0.3385, 0.5266, 0.5541], ["O", 0.4497, 0.0535, 0.5297], ["O", 0.0907, 0.7981, 0.9951], ["O", 0.1279, 0.5096, 0.2823], ["Hf", 0.7308, 0.6995, 0.6116], ["O", 0.7434, 0.263, 0.0497], ["Hf", 0.6974, 0.8751, 0.1084], ["Hf", 0.8201, 0.1167, 0.364], ["O", 0.0642, 0.471, 0.5597], ["O", 0.2527, 0.7782, 0.7384], ["O", 0.2901, 0.0279, 0.7566], ["O", 0.9291, 0.2574, 0.4355], ["O", 0.8192, 0.3734, 0.8388], ["O", 0.6414, 0.532, 0.2579], ["O", 0.1147, 0.0831, 0.9226], ["Hf", 0.9235, 0.9953, 0.6423], ["O", 0.8434, 0.1358, 0.7298], ["O", 0.6848, 0.1154, 0.5091], ["O", 0.1677, 0.2926, 0.3766], ["O", 0.089, 0.562, 0.8018], ["Hf", 0.1788, 0.9066, 0.8662], ["Hf", 0.5594, 0.7197, 0.3409], ["Hf", 0.0144, 0.3264, 0.2641], ["O", 0.4151, 0.8417, 0.3634], ["O", 0.6086, 0.5765, 0.4926], ["O", 0.09, 0.074, 0.5902], ["O", 0.3382, 0.9204, 0.9924], ["O", 0.4816, 0.3019, 0.0926], ["O", 0.2294, 0.3655, 0.9167], ["O", 0.7702, 0.8806, 0.6772], ["Hf", 0.5179, 0.1986, 0.4277], ["Hf", 0.4807, 0.4708, 0.1859], ["O", 0.5693, 0.0183, 0.0257], ["Hf", 0.7367, 0.4489, 0.4153], ["O", 0.8849, 0.4624, 0.2958], ["La", 0.773, 0.4902, 0.057], ["O", 0.4799, 0.0928, 0.2644], ["O", 0.3454, 0.5259, 0.0645], ["O", 0.9272, 0.6155, 0.9996], ["O", 0.8007, 0.4018, 0.5973], ["O", 0.6013, 0.6334, 0.7289]]}, "run_times": ["r²SCAN and HSE06 on the channel's crystal in our DFT code (8 atoms): 118 s on 16 vCPUs (AMD EPYC).", "melt, quench and vibrations of the glass with PET-MAD, 6 runs (87 atoms): 775 to 842 s each on 4 vCPUs (Intel Xeon).", "r²SCAN relaxation of the glass in our DFT code, 6 runs (87 atoms): 113 to 552 s each on 16 vCPUs (AMD EPYC, Intel Xeon).", "levels of the glass in our DFT code, once with HSE06 and twice with dielectric-dependent PBE0, 6 runs (87 atoms): 281 to 565 s each on 16 vCPUs (AMD EPYC).", "melt and quench of the insulator on the channel with PET-MAD, 10 runs (245 atoms): 1,143 to 1,489 s each on 16 vCPUs (AMD EPYC).", "r²SCAN relaxation of the stack in our DFT code, 10 runs (245 atoms): 342 to 859 s each on 16 vCPUs (AMD EPYC, Intel Xeon)."]}